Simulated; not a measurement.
{"film": "amorphous InGaZnO₄", "defect": "one added H", "method": "Plane-wave PAW DFT in VASP 6.6.1, with the potentials In_d, Ga_d_GW, Zn, O and H, at 450 eV, in a periodic amorphous cell of about 72 metal atoms, made self-consistent at the one k-point (¼, ¼, ¼). Each run begins with a rough one in PBEsol, which in a charged cell gives a BRMIX warning, as it starts from neutral atoms. Every run is a single point at a structure that r²SCAN relaxed in our DFT code, in a cell that a learned potential had quenched. A defect's structure is a minimum from a search about one site. It needn't be the lowest there, nor its charge the stable one. The cell has one defect for about 100 O, and a uniform background cancels any charge. Its O are matched to the perfect film's by the least movement, which also names any vacant site, and a distance from the defect is from the nearest of that site and its H. r²SCAN and LAK are meta-GGAs, and HSE06 is a screened hybrid. A quadrupole coupling, as NMR sees it, is C_Q = eQV_zz/h, where V_zz is the largest principal value in size of the electric field gradient at the nucleus, with the atoms at rest and no spin. η is that tensor's asymmetry, from 0 to 1, and near 1 the sign of C_Q means little. Q is 2.85783 for ²H, −25.58 for ¹⁷O, 772 for ¹¹⁵In, 107 for ⁷¹Ga and 122 for ⁶⁷Zn, in mb (Pyykkö, Mol. Phys. 116, 1328, 2018), the last good to 8%. The cores are frozen, so their polarisation is left out. The atoms described are any H, any hydroxyl's O, the nearest metal to any H on metal and, where electrons are trapped, the nearby metal or pair of metals whose spheres gain most s electrons in r²SCAN. Beside an H, those must also match the metals that hold the electrons in our DFT code. If that leaves no O or no metal, the most changed one is added, which is that within 4 Å whose 1s level the defect moves most, up or down. In, Ga and Zn count as bonded to O within 2.65, 2.35 and 2.5 Å, and to H within 2.45, 2.2 and 2.25, and H to O within 1.3.", "film's_making": "The film is modelled by 8 cubic, periodic and stoichiometric cells of 168 atoms, with no surface and no hydrogen of their own. A learned potential cooled each from a melt, at 10 K/ps from 1,900 to 700 K, at no pressure. r²SCAN relaxed the cells to zero pressure, though a cube keeps a shear stress of about 1 GPa, and aged them: it put a vacancy (neutral, and +2) or a proton at each O, or a hydride beside each metal atom, relaxed, undid that and relaxed again, and kept any form that was over 0.04 eV lower with no O–O or metal–metal bond. A wider search can still find lower ones. A sputtered or ALD film isn't made so, and its structure may differ.", "known_errors": "Against PySCF's r²SCAN with all electrons in 11 small molecules, the gradients at In, Ga and Zn were on average 10 to 12% too small with the usual potentials, and 2 to 4% with semicore ones, which free the next s and p shells. With either they were about 4% too small at O, and 3% too large at H. In four cells of amorphous InGaZnO₄, semicore potentials raised In's by 10%, Ga's by 9% and Zn's by 4%. No value here is corrected for that. In five defects' cells with the usual potentials, a cutoff of 600 eV or four k-points moved an element's in r²SCAN by under 1% on average. No larger cell was tried, and no second code has repeated a film.", "lab_check": "Against seven measured couplings of Zn, Ga and O in crystalline oxides and hydroxides, r²SCAN's median miss was 20%, which misses our bar of 15%, LAK's 20% and HSE06's 18%. r²SCAN's were 20 to 26% too small at three Ga, 43% at the one Zn, and up to 17% too large at three O. With semicore potentials, which we tried afterwards, its median miss was 18%. We found none at In or H, or in a film.", "series": "Quadrupole couplings: added H atoms in amorphous InGaZnO₄", "cell": {"name": "cell 2, site 134", "atoms_with_no_defect": "In24 Ga24 Zn24 O96", "side_Å": 12.93, "film's_density_g/cm³": 5.84}, "charge": "−1", "hydrogen_is": "H on metal", "atoms_within_4_Å_of_the_defect_or_described_below,_by_their_numbers_in_this_cell,_xyz_in_Å": "H 168: 0.00 0.00 0.00; Ga 46: -0.08 -0.64 -1.58; Zn 62: -0.90 -0.27 1.52; O 152: 0.52 -2.37 -0.92; O 102: -2.21 1.36 -0.05; O 160: -1.91 -1.43 -1.13; O 146: 0.20 0.96 2.51; O 125: -0.86 1.14 -2.32; O 96: 1.52 0.16 -2.42; O 157: 2.09 -1.23 1.53; Ga 41: -1.07 2.48 -1.04; Zn 55: 1.01 2.37 1.37; O 84: -1.11 -2.23 1.54; O 76: 0.56 2.85 -0.37; Ga 31: -3.06 -0.03 -0.89; In 14: 1.03 -2.98 1.24; Zn 52: -1.38 -3.18 -0.14; O 89: -2.69 0.22 2.33; In 16: 3.37 0.44 -1.52; O 91: -0.74 -1.22 -3.45; In 13: 2.04 0.12 3.13; Ga 26: -2.84 1.96 1.64; Ga 28: 0.83 1.51 -3.49", "about_this_form": ["This form came from a search for H on metal, which usually isn't the lowest at this charge: in r²SCAN a hydroxyl beside a metal–metal bond is often lower."], "nuclei": [{"nucleus": "²H of atom 168", "is": "an H on metal", "neighbours_(and_how_many_O_each_metal_has)": "Ga at 1.70 Å (5 O), Zn at 1.79 Å (3 O); nearest O at 2.60 and 2.60 Å", "C_Q_MHz": {"r²SCAN": 0.061, "LAK": 0.063, "HSE06": 0.064}, "η": {"r²SCAN": 0.23, "LAK": 0.22, "HSE06": 0.23}}, {"nucleus": "¹⁷O of atom 91", "is": "the most changed O within 4 Å", "neighbours_(and_how_many_O_each_metal_has)": "Ga at 1.96 Å (5 O), Ga at 2.07 Å (5 O), In at 2.21 Å (5 O), In at 2.22 Å (6 O)", "from_the_defect_Å": 3.74, "in_the_perfect_film": "Ga at 1.91 Å (5 O), Ga at 1.95 Å (5 O), In at 2.23 Å (6 O), In at 2.24 Å (5 O)", "moved_from_there_Å": 0.1, "in_the_perfect_film_in_r²SCAN": {"C_Q_MHz": 2.03, "η": 0.27}, "C_Q_MHz": {"r²SCAN": 1.85, "LAK": 1.81, "HSE06": 1.86}, "η": {"r²SCAN": 0.57, "LAK": 0.56, "HSE06": 0.6}}, {"nucleus": "⁷¹Ga of atom 46", "is": "the nearest metal to an H on metal", "neighbours": "O at 1.95, 1.97, 2.05, 2.07 and 2.07 Å; H at 1.70 Å; nearest metal Ga at 3.02 Å", "from_the_defect_Å": 1.7, "in_the_perfect_film": "O at 1.85, 1.91, 1.93, 1.94 and 2.07 Å; nearest metal Ga at 3.05 Å", "moved_from_there_Å": 0.29, "in_the_perfect_film_in_r²SCAN": {"C_Q_MHz": -21.8, "η": 0.92}, "C_Q_MHz": {"r²SCAN": 7.4, "LAK": 7.6, "HSE06": 7.6}, "η": {"r²SCAN": 0.58, "LAK": 0.54, "HSE06": 0.62}}], "other_atoms_within_4_Å": {"columns": "the atom (and its neighbours), its distance from the defect in Å, C_Q in MHz in the perfect film in r²SCAN, the same here in r²SCAN, LAK and HSE06, and η here in r²SCAN", "rows": ["Zn 62 (3 O and 1 H, was 4 O) 1.79 33.4 24.2 24.8 24.6 0.67", "O 152 (In2GaZn, was In2Ga) 2.60 5.28 3.25 3.03 3.47 0.83", "O 102 (Ga3) 2.60 4.02 4.71 4.46 4.88 0.13", "O 160 (InGa2Zn) 2.64 -2.72 -3.03 -2.84 -3.16 0.73", "O 146 (InZn3) 2.70 -2.59 2.05 1.93 2.12 0.25", "O 125 (InGa3, was InGa2) 2.72 3.22 -1.34 -1.25 -1.42 0.36", "O 96 (InGa2) 2.86 5.18 5.04 4.76 5.23 0.27", "O 157 (In3) 2.87 4.95 4.89 4.47 5.16 0.18", "Ga 41 (4 O) 2.90 17.2 14.4 14.6 15.0 0.99", "Zn 55 (4 O) 2.91 -22.3 -23.2 -23.4 -24.3 0.20", "O 84 (InGaZn2) 2.93 3.68 2.98 2.84 3.05 0.48", "O 76 (InGaZn) 2.93 5.60 5.82 5.43 6.00 0.53", "Ga 31 (4 O) 3.18 11.3 -10.2 -10.1 -10.4 0.44", "In 14 (6 O) 3.39 196 149 147 156 0.49", "Zn 52 (5 O, was 4 O) 3.47 40.2 26.4 26.9 26.5 0.79", "O 89 (Ga2Zn) 3.56 4.15 4.37 4.14 4.50 0.70", "In 16 (5 O) 3.72 188 195 192 206 0.55", "In 13 (6 O) 3.74 185 204 201 214 0.03", "Ga 26 (5 O) 3.82 28.3 26.7 26.8 27.4 0.10", "Ga 28 (5 O, was 4 O) 3.90 28.2 26.6 27.1 27.6 0.41"]}, "run_times": ["r²SCAN ground state, with core levels and field gradients, in VASP, 2 runs (168 to 169 atoms): 866 to 1,333 s each on 16 vCPUs (AMD EPYC).", "LAK ground state, with core levels and field gradients, in VASP (169 atoms): 659 s on 16 vCPUs (Intel Xeon).", "HSE06 ground state, with core levels and field gradients, in VASP (169 atoms): 5,025 s on 16 vCPUs (AMD EPYC)."]}